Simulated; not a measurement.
{"formula": "Sr3La2PuN6", "space_group": "C2/m", "property": "orbital make-up of the electronic states", "method": {"name": "r²SCAN, with Löwdin's projections of the states", "program": "our DFT code", "known_error": "In our tests on 61 crystals, our DFT code and VASP agreed within 0.05 eV on a centre and 1 point on a share nine times in ten, but another choice of orbitals often changes a share by 10 to 60% of itself, and typically moves a centre by 0.1 eV, or by 0.3 for an early metal's d and 0.7 for a metal's p."}, "notes": ["Our DFT code projects the states on free atoms' orbitals, made orthogonal by Löwdin's method, and our own script averages over energy, so counts and shares are approximate.", "A shell's centre is the mean energy of the middle 80% of its filled states, over all its element's atoms, and its marks are the means around their 10% and 90% points. Its count includes its share of the bonds, so a formally empty shell has one too.", "What a shell has below the lowest energy that is counted, as in the 2s bands of N, O and F, is left out, so its count can be short.", "Energies are from the valence-band top, and states are counted down to −12 eV. A shell may have gaps between its marks, so its centre is a mean and needn't be a level. Weight in a distant band can pull a mark far out, and the centre too.", "In reality the 5f states of Pu are much changed by spin–orbit coupling and by correlation, which are left out, so their figures are only a rough guide.", "The shares of the highest filled and the lowest empty state are means over any states that are degenerate with them. Those within 0.3 eV can differ, since a flatter band nearby can outweigh that state.", "The rest of the states lies in shells that aren't named, such as most elements' outer s, or in no orbital, as between the atoms. Most metals' empty p shells aren't projected on, so their neighbours' counts and shares take in part of that weight.", "The empty d shell of Sr is projected on for the shares, and not for the counts.", "The d shells of Sr, La and Pu are wide enough to take in part of the neighbours' states, so their weight in the filled states can be too high.", "The f shell of La is empty in the free atom, so its count is mixed in from other states, and its weight in the filled states depends much on the projection.", "The remaining notes are on the crystal's structure and ground state.", "A partly filled 5f shell has several states in r²SCAN, and a calculation can end in one that is up to 0.1 eV per atom above the lowest, with another gap and another ranking of the magnetic orders.", "r²SCAN puts the filled 5f levels of plutonium too high and the empty ones too low, so the real gap may be much wider than r²SCAN's.", "r²SCAN can choose the wrong magnetic order, or give one to a crystal that really has none."], "caution": "The crystal's structure or ground state is in some doubt; see the notes after the results.", "values": {"filled_shells": {"La 5d": {"electrons_per_atom": 1.5, "centre_eV": -2.29, "lower_mark_eV": -5.2, "upper_mark_eV": -1.2}, "La 4f": {"electrons_per_atom": 0.2, "centre_eV": -1.68, "lower_mark_eV": -4.6, "upper_mark_eV": -0.9}, "Pu 6d": {"electrons_per_atom": 1.8, "centre_eV": -2.74, "lower_mark_eV": -3.5, "upper_mark_eV": -1.8}, "Pu 5f": {"electrons_per_atom": 4.9, "centre_eV": -1.71, "lower_mark_eV": -2.6, "upper_mark_eV": -0.7}, "N 2p": {"electrons_per_atom": 4.1, "centre_eV": -2.0, "lower_mark_eV": -3.1, "upper_mark_eV": -1.0}}, "shares_within_0.3_eV_of_the_valence_band_top_percent": {"Pu 5f": 44, "N 2p": 39, "Sr 4d": 6, "La 5d": 5, "La 4f": 2, "the rest": 4}, "shares_within_0.3_eV_of_the_conduction_band_bottom_percent": {"Pu 5f": 67, "N 2p": 14, "Sr 4d": 9, "La 5d": 6, "La 4f": 1, "the rest": 4}, "shares_of_the_highest_filled_state_percent": {"N 2p": 51, "Pu 5f": 37, "La 4f": 3, "La 5d": 3, "Sr 4d": 2, "the rest": 3}, "shares_of_the_lowest_empty_state_percent": {"Pu 5f": 64, "Sr 4d": 16, "N 2p": 10, "La 5d": 2, "La 4f": 1, "the rest": 8}, "other_spins_edge_below_the_valence_band_top_eV": 0.72, "other_spins_edge_above_the_conduction_band_bottom_eV": 0.38, "top_and_bottom_have_opposite_spins": false}, "structure": {"cell": {"a": 6.395, "b": 11.016, "c": 6.38, "beta": 109.52}, "sites": [["Sr", "2a", 0, 0, 0], ["Sr", "4g", 0, 0.341, 0], ["La", "4h", 0, 0.1638, 0.5], ["Pu", "2d", 0, 0.5, 0.5], ["N", "4i", 0.2604, 0, 0.7183], ["N", "8j", 0.2101, 0.3583, 0.7042]], "relaxed_in": "r²SCAN", "starting_structure": "a calculated one from the Alexandria database"}, "ground_state": {"method": "r²SCAN", "program": "our DFT code", "energy_above_hull_meV_per_atom": 0, "magnetic_order": "ferromagnetic", "kind_of_order_is_decided_in_this_method": false}, "notes_on_the_results": {"notes": ["The remaining notes are on the crystal's structure and ground state.", "The ground state's moments on plutonium are the spins alone, without the orbital moments that spin–orbit coupling brings. The real moments on plutonium, and their order, may be quite different, or they may vanish.", "The magnetic order is undecided, since the lowest states are too close to rank with confidence.", "The gap depends on the order: in r²SCAN and on the same k-points, another state, with opposed spins and no net moment, has a gap that is 0.25 eV wider."]}, "run_times": {"this_property": ["Our DFT code, r²SCAN single point with density of states, 2 runs (12 atoms, 180 k-points, 1,089-point k-mesh for the density of states, spin-polarised): 1.9 to 2.2 min each on 16 vCPUs (Intel Xeon).", "Of these, the runs added for the analysis of the shells (methods run: r²SCAN) used 30 vCPU-minutes.", "Of these, the runs added for the analysis of the band edges (methods run: r²SCAN) used 35 vCPU-minutes.", "A calculation may also rest on runs that weren't added for it."]}}